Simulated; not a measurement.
{"property": "adsorption energy", "adsorbate": "HfCp2Cl2", "adsorbate_name": "dichlorobis(cyclopentadienyl)hafnium", "adsorbate_formula": "C10H10Cl2Hf", "surface": "bare monoclinic WO₃(001)", "series": ["Adsorption of compounds of Hf on bare monoclinic WO₃(001), changing the ligands", "Adsorption of HfCp2Cl2 on bare oxides, changing the oxide"], "definition": "The energy of the slab with one adsorbate, less those of the relaxed clean slab and the free adsorbate, so that a negative one means binding. It has no zero-point, thermal or spin–orbit term.", "method": "Plane-wave PAW DFT, with a dipole correction and Gaussian smearing of 0.01 eV, extrapolated to none. r²SCAN+rVV10 relaxed the slabs at a cutoff of 570 eV with a shifted 2×2 mesh. rev-vdW-DF2, RPBE-D3, HSE06-D3 and ωB97M-V are self-consistent single points on those structures, at 510 eV (570 for ωB97M-V). D3 is the dftd3 library's, with zero damping for RPBE and Becke–Johnson damping for HSE06. The free adsorbate is in a box, at Γ, relaxed from a conformer that the learned potential OrbMol chose. The DFT code's cutoffs are the middle of a smooth edge, and its single points have its search for lower electronic states. The slab's runs have no spin, and that with the adsorbate was tested for a magnetic state.", "slab": "The slab was cut from the bulk crystal, with 4 layers of octahedra, of which the lowest 2 are held. Half of the outer W keep their upright O. Its back is bare and relaxed. Its cell has 96 O and 32 W, and one adsorbate on one side, which is 0.92 per nm².", "search": "The learned potential PET-MAD with D3 and another learned potential proposed poses from 240 starts and 48 further moves. DFT took a few steps in 17 trials, and went on to relax 8. The search was for the whole molecule, and didn't look for its reactions, whose products may lie much lower. A further search with PET-MAD, from 80 more starts, let the molecule's ligands slip on its metal, and DFT's trials include its best whole poses. Starts were put in contact, so a barrier may lie between the gas and a structure here.", "known_errors": "Against 25 measured energies of small molecules on bare MgO, TiO₂ and ZnO, r²SCAN+rVV10 passed our check. It missed them by 0.12 eV on average (20% of their mean), always binding too strongly, and changes between like cases by 0.08 eV (23%). The other methods' errors in the energies were 9% in rev-vdW-DF2, 17% in RPBE-D3, 24% in HSE06-D3 and 19% in ωB97M-V. None of those adsorbates had Cl or Hf, so this case counts as unchecked. In 76 adsorptions of molecules on silicon and, less often, its oxide and nitride, mostly weak ones, the mean differences from our values corrected to CCSD(T) were 8% (0.05 eV) for r²SCAN+rVV10, 10% for rev-vdW-DF2, 12% for ωB97M-V, 15% for RPBE-D3 and 17% for HSE06-D3. In 70 random cases, two searches that were at least as thorough as this one differed by over 0.05 eV in five (by up to 1.2 eV, or about 50%), and in a sixth only one of them found a minimum with the molecule whole. So a lower structure is missed in a few per cent or more. In 25 cases, 1.3 to 2 times the area moved the energy by 0.02 eV on average (1%), and 0.19 at most. In 27 cases on nine crystalline faces, a slab half as thick again moved it by 0.01 eV on average (1%) and 0.08 at most, but on rutile TiO₂(110) the thickness moved it by up to 0.3 eV (12%).", "notes": ["The crystal's relaxed lattice is up to 2.5% from the measured one (Acta Cryst. B 25, 1420), and the slab's W planes lie 3 to 4% further apart than in that relaxed crystal."], "adsorption_energy_eV": {"r²SCAN+rVV10": -1.14, "rev-vdW-DF2": -0.91, "RPBE-D3": -0.99, "HSE06-D3": -1.33, "ωB97M-V": -1.22}, "agreement": "The 5 functionals agree on the sign. They span 0.42 eV, or 37% of r²SCAN+rVV10's value.", "lower_product_from_another_start": {"about": "So in r²SCAN+rVV10 the whole adsorbate is at best metastable. The barrier to this wasn't calculated and may be high, and other products may lie lower.", "binding": "It is split into C10H10ClHf (bonded to the surface's O and W) and Cl (bonded to the surface's W). Within the adsorbate 1 Hf–Cl bond opened.", "energy_from_the_same_zero_eV": {"r²SCAN+rVV10": -1.66, "rev-vdW-DF2": -1.34, "RPBE-D3": -0.95, "HSE06-D3": -1.56, "ωB97M-V": -1.61}}, "log10_of_the_desorption_rate_per_s": {"about": "Only an estimate, which takes the binding energy for the barrier. Its prefactor of 1e16 per second is assumed, and could be off by two or three powers of ten. Each 0.1 eV of error in the energy is about another, and r²SCAN+rVV10 mostly binds too strongly, so the true rate is probably higher, and may lie outside the range. A reaction may come first.", "150 °C": {"r²SCAN+rVV10": 2, "range_over_the_functionals": [0, 5]}, "300 °C": {"r²SCAN+rVV10": 6, "range_over_the_functionals": [4, 8]}}, "in_r²SCAN+rVV10": {"geometry": {"about": "A bond here is a distance within 0.4 Å of the sum of two covalent radii, or 0.3 Å with H.", "binding": "1 of its Cl is bonded to 1 W of the surface.", "bonds_to_the_surface": {"adsorbate Cl (which had bonds to 1 Hf) to surface W (which had bonds to 5 O)": {"ang": [2.81], "bond_index_ICOBI": [0.2]}}, "height_of_its_lowest_Cl_over_the_outermost_O_ang": 0.48, "its_most_changed_bonds_free_and_adsorbed_ang": {"Hf–Cl": [[2.396, 2.482], [2.395, 2.39]], "Hf–C": [[2.526, 2.489], [2.525, 2.501], [2.522, 2.498], [2.519, 2.496]], "C–C": [[1.407, 1.419], [1.418, 1.408], [1.408, 1.415], [1.414, 1.409]]}, "largest_move_in_the_slab_but_for_H_ang": {"O": 0.09}, "shortest_distance_to_its_periodic_images_ang": 4.79}, "parts_of_the_energy_eV": {"straining_the_slab": 0.17, "straining_the_adsorbate": 0.08, "between_its_periodic_images_without_the_slab": -0.02, "joining_the_two_in_those_shapes": -1.37}, "rVV10's_term_within_the_whole_eV": -0.6, "bader_charges_e": {"net_on_the_adsorbate's_atoms": 0.1, "at_its_closest_bonds_before_and_after": {"adsorbate Cl (which had bonds to 1 Hf)": [-0.67, -0.66], "surface W (which had bonds to 5 O)": [3.13, 3.13]}}, "dipole_of_the_free_adsorbate_debye": 4.33, "shift_of_the_vacuum_level_on_adsorption_eV": -0.93, "other_relaxed_structures": [{"binding": "Its Hf is bonded to 1 O of the surface; 1 of its Cl is bonded to 1 W of the surface.", "closest_bonds": ["adsorbate Hf (which had bonds to 10 C and 2 Cl) to surface O (which had bonds to 1 W), 2.25 Å", "adsorbate Cl (which had bonds to 1 Hf) to surface W (which had bonds to 5 O), 2.63 Å"], "energy_from_the_same_zero_eV": -1.11}, {"binding": "Its C is near enough to the surface's W for a long or partial bond.", "closest_bonds": ["adsorbate C (which had bonds to 2 C, 1 H and 1 Hf) to surface W (which had bonds to 5 O), 3.06 Å"], "energy_from_the_same_zero_eV": -0.87}], "structure": {"about": "In Å, from the slab's nearest atom, with z along the outward normal.", "cell_ang": [[10.416, 0.0, 0.0], [-0.042, 10.416, 0.0], [0.0, 0.0, 37.0]], "adsorbate": ["Hf 2.43 -1.80 2.65", "C 2.16 0.39 3.78", "C 3.52 0.06 3.91", "C 4.10 0.05 2.62", "C 3.09 0.40 1.69", "C 1.89 0.61 2.40", "H 1.44 0.49 4.58", "H 4.03 -0.19 4.83", "H 5.12 -0.21 2.38", "H 3.22 0.46 0.62", "H 0.95 0.89 1.97", "C 0.94 -3.46 3.79", "C 0.32 -2.20 3.88", "C -0.05 -1.80 2.56", "C 0.38 -2.81 1.68", "C 1.00 -3.84 2.44", "H 1.35 -4.02 4.62", "H 0.12 -1.65 4.78", "H -0.56 -0.90 2.28", "H 0.28 -2.79 0.60", "H 1.45 -4.73 2.04", "Cl 3.38 -2.57 0.49", "Cl 4.02 -3.03 3.95"], "nearest_atoms_of_the_slab": ["O 0.00 0.00 0.00", "O 5.65 -0.35 0.00", "O 0.40 -5.62 -0.02", "O 4.09 1.15 -1.72", "O 1.54 -3.77 -1.70", "W 2.92 -2.54 -2.29", "O -1.11 -4.06 -1.74", "O 1.52 1.51 -1.70", "O 4.10 -4.04 -2.14", "O 4.39 -1.42 -2.23", "O 1.78 -1.14 -1.79", "O -0.81 -1.48 -2.17", "O 5.28 -5.24 0.03", "W 0.44 -5.27 -1.67", "W 5.65 -0.05 -1.66", "W 3.02 2.52 -2.38", "W 0.30 0.08 -1.67", "W -2.18 -2.70 -2.38"]}}, "orbital_levels_from_the_vacuum_eV": {"about": "A thin slab's edges differ from a thick crystal's, and may be those of either face. An empty level within 1.2 eV of the vacuum is left out.", "r²SCAN+rVV10": {"clean_slab_over_the_whole_zone": {"highest_filled": -8.24, "lowest_empty": -6.9}, "free_adsorbate": {"highest_filled": -6.08, "lowest_empty": -2.2}, "clean_slab_on_the_mesh": {"highest_filled": -8.37, "lowest_empty": -6.31}, "with_the_adsorbate_on_the_mesh": {"highest_filled": -6.0, "lowest_empty": -5.39, "shares_of_those_on_the_adsorbate": [1.0, 0.0]}}, "HSE06": {"clean_slab_over_the_whole_zone": {"highest_filled": -8.99, "lowest_empty": -6.78}, "free_adsorbate": {"highest_filled": -6.53, "lowest_empty": -1.86}, "clean_slab_on_the_mesh": {"highest_filled": -9.12, "lowest_empty": -6.17}, "with_the_adsorbate_on_the_mesh": {"highest_filled": -6.44, "lowest_empty": -5.25, "shares_of_those_on_the_adsorbate": [1.0, 0.0]}}}, "runs_below": "They are those on the slab with its adsorbate, and any that ran out of memory. The references' had like inputs, and are left out with their warnings. The first steps were stopped after six on purpose, which the DFT code can call a failure.", "run_times": ["relaxations with a learned potential, and not DFT (151 atoms): 59 s on one shared H100.", "search for poses with the learned potential PET-MAD-S 1.6.0 and D3, 2 runs (151 atoms): 1,630 to 2,382 s each on 16 vCPUs (Intel Xeon).", "r²SCAN+rVV10 first steps from several poses in the DFT code, 5 runs (151 atoms): 592 to 1,813 s each on 8 vCPUs (AMD EPYC, Intel Xeon).", "r²SCAN+rVV10 relaxation, 8 runs (151 atoms): 744 to 4,084 s each on 8 vCPUs (AMD EPYC, Intel Xeon).", "r²SCAN+rVV10 single point, 5 runs (151 atoms): 639 to 1,771 s each on 16 vCPUs (Intel Xeon).", "rev-vdW-DF2 and RPBE single points, 2 runs (151 atoms): 157 to 160 s each on 8 vCPUs (AMD EPYC).", "HSE06 single point, 2 runs (151 atoms): 1,751 to 2,863 s each on 16 vCPUs (AMD EPYC, Intel Xeon).", "run in the DFT code that needed more memory, 2 runs: 2,747 to 3,716 s each on 16 vCPUs (AMD EPYC, Intel Xeon).", "ωB97M-V single point, 2 runs (151 atoms): 5,426 to 6,230 s each on 32 vCPUs (Intel Xeon)."]}